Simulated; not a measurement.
{"what": "The passage of one Zn atom through monolayer 1H-MoS₂ with three empty S columns about one ring.", "series": ["Metals through monolayer 1H-MoS₂ with three empty S columns about one ring (the metal changes)", "Zn through openings in monolayer 1H-MoS₂ (the opening changes)"], "method": "Plane-wave PAW DFT in our DFT code, with a smooth cutoff about 450 eV, Gaussian smearing of 0.01 eV, a dipole correction and a search for lower electronic states at each minimum and top. Structures, and every value that names no other method, are from r²SCAN+rVV10 on Γ alone, at its own lattice constant. The values of HSE06+rVV10, rev-vdW-DF2, RPBE are single points at those structures, and not their own minima or saddles. HSE06's rVV10 has our DFT code's own fitted damping. RPBE has no dispersion. Each value under energies includes the change that r²SCAN+rVV10 gave on a Γ-centred 3×3 k-mesh. The periodic cell is neutral, with one guest, and the sheet free-standing, with no substrate, metal film or field. Energies are static, with no zero-point or thermal terms, and with collinear spin and no spin–orbit coupling.", "search": "The learned potential PET-MAD-S 1.6 proposed the structures: it dropped the atom on up to ten spots of each face (or of one, where they're alike) and put it at 16 random places in the sheet, all within 2.4 Å of the defect's middle, and relaxed 5 ways through, of which 1 had its minima relaxed in DFT. The minima and tops given here were then relaxed in r²SCAN+rVV10, with every atom free and the cell fixed, the tops by a climbing elastic band. The atom was also dropped into the widest channel in r²SCAN+rVV10 itself. The path is the lowest over all those hops, which may be joined through copies by symmetry. Hops that looked far lower than the highest weren't climbed. No path was tried on which the atom stays behind in place of one of the sheet's, so a lower route may exist.", "lab_check": "The barriers are unchecked, as we found no measured one for a metal's passage through a known opening. Against related measurements, mostly on supported sheets or bulk crystals, r²SCAN+rVV10 missed two of our marks. Taking a top under the free atom's energy plus 0.3 eV as passable, it gave 4 of 5 reported outcomes (3 of them inferred with DFT's help), but not the only one that was blocked, Au at bilayer silica. For K on graphene it gave a binding 46% (0.46 eV) stronger, and a height just over 7% lower, than those on graphite, against marks of 25% and 7%. It met our marks on 6 bond lengths in graphene's holes (1.2% off on average; 4 are EXAFS fits of N-doped carbon powders) and on adatoms' sites and magnetism (5 of 6 right, but not Co's site).", "known_errors": "The search can miss a lower path or minimum. A second one, with other random starts and twice the effort, moved 5 of 58 random cases' barriers by over 0.1 eV: one down by 0.4 eV (53%), and four up by 8 to 14%. Another learned potential led DFT to a barrier over 0.1 eV lower in 2 of 27 (by 4 to 5%), and to such a deeper minimum in 1 of 28 (by 7% of its binding). Cells about twice as large moved 10 barriers by 0.05 eV on average (1.5% of their mean, but 45% of the smallest), and their binding energies by up to 7%, though the cases that depend most on the k-mesh weren't among them. In 4 cases VASP, on the same structures, differed by up to 0.02 eV in the barrier (at most 8%) and up to 0.13 eV in the binding energy (29% of that one).", "definitions": "A minimum counts if the guest has pulled none of the sheet's atoms from its place and lies within 3.2 Å of the defect's axis, or else only where no other was found. A landing is the lowest such one that an atom dropped from that side relaxed into, which can lie within the sheet, or at which the proposed paths stopped at over 2.1 Å from the middle on that side, if the way from there has the same top. A barrier is the path's top over that landing, so it leaves out the energy to get away again afterwards. The binding energy is the free atom's and the empty sheet's, less that of the deepest minimum that counts, which needn't lie on the path. A height is over the sheet's middle plane, as that lies about the atom. The solid metal is hcp Zn.", "empty_sheet": {"cell": "Mo27S48", "unstrained_lattice_constant_A": 3.172, "faces_are_alike": true, "widest_straight_channel_radius_to_the_nuclei_A": 1.84, "cell_moment_muB": {"r²SCAN+rVV10": 2.0, "HSE06+rVV10": 2.0, "rev-vdW-DF2": 0.0, "RPBE": 2.0}, "highest_filled_and_lowest_empty_level_from_the_upper_vacuum_eV": {"r²SCAN+rVV10": [-5.76, -5.4], "HSE06+rVV10": [-6.04, -5.14]}, "about": "This is the lowest form that was found from starts near the plain cut. One whose atoms have hopped to other sites could be lower.", "largest_move_as_the_opening_relaxed_A": 0.34}, "free_atom_moment_muB": {"r²SCAN+rVV10": 0.0, "HSE06+rVV10": 0.0, "rev-vdW-DF2": 0.0, "RPBE": 0.0}, "outcome": "In r²SCAN+rVV10 the opening holds the atom 2.0 eV more tightly than the perfect sheet does, so getting away costs more than passing.", "energies": {"barrier_from_above_eV": {"r²SCAN+rVV10": 1.67, "HSE06+rVV10": 1.67, "rev-vdW-DF2": 1.8, "RPBE": 2.21}, "binding_energy_eV": {"r²SCAN+rVV10": 2.21, "HSE06+rVV10": 2.19, "rev-vdW-DF2": 1.99, "RPBE": 1.47}, "top_over_the_free_atom_eV": {"r²SCAN+rVV10": -0.53, "HSE06+rVV10": -0.52, "rev-vdW-DF2": -0.2, "RPBE": 0.74}, "deepest_minimum_over_the_solid_metal_eV": {"r²SCAN+rVV10": -0.52}, "top_over_the_solid_metal_eV": {"r²SCAN+rVV10": 1.15}, "deepest_minimum_over_an_adatom_on_the_perfect_sheet_eV": {"r²SCAN+rVV10": -2.02, "HSE06+rVV10": -1.98, "rev-vdW-DF2": -1.84, "RPBE": -1.62}, "top_over_an_adatom_on_the_perfect_sheet_eV": {"r²SCAN+rVV10": -0.34, "HSE06+rVV10": -0.31, "rev-vdW-DF2": -0.05, "RPBE": 0.59}}, "agreement": {"barrier_from_above": "The 4 functionals span 0.54 eV (32% of r²SCAN+rVV10's value), and agree on the sign.", "binding_energy": "The 4 functionals span 0.74 eV (33% of r²SCAN+rVV10's value), and agree on the sign.", "top_over_the_free_atom": "The 4 functionals span 1.27 eV (240% of r²SCAN+rVV10's value), and differ in sign."}, "rates": {"about": "log₁₀ of the passages a second of an atom at the upper landing, by Arrhenius's law with an assumed, and not calculated, attempt frequency of 10¹³ per second. It leaves out getting away on the far side, and the atom's leaving by easier ways.", "at_100_C": {"r²SCAN+rVV10": -9.6, "HSE06+rVV10": -9.6, "rev-vdW-DF2": -11.3, "RPBE": -16.8, "spread_in_decades": 7.3}, "at_400_C": {"r²SCAN+rVV10": 0.5, "HSE06+rVV10": 0.5, "rev-vdW-DF2": -0.5, "RPBE": -3.5, "spread_in_decades": 4.0}}, "landing_from_above": {"height_A": 2.02, "nearest_neighbours_A": {"Mo": [2.56, 2.67, 2.67]}, "guest_hirshfeld_moment_muB": 0.0, "guest_bader_charge_e": 0.13, "largest_move_of_a_sheet_atom_A": 0.24, "cell_moment_muB": {"r²SCAN+rVV10": 0.0, "HSE06+rVV10": 0.0, "rev-vdW-DF2": 0.0, "RPBE": 0.0}, "highest_filled_and_lowest_empty_level_from_the_upper_vacuum_eV": {"r²SCAN+rVV10": [-5.61, -4.81], "HSE06+rVV10": [-5.81, -4.66]}}, "top_of_the_path": {"height_A": 0.0, "nearest_neighbours_A": {"Mo": [2.32, 2.36, 2.38]}, "guest_hirshfeld_moment_muB": 0.04, "guest_bader_charge_e": -0.17, "sheet_bonds_opened": ["Mo–Mo from 2.81 to 3.83 Å", "Mo–Mo from 2.84 to 4.38 Å"], "largest_move_of_a_sheet_atom_A": 1.1, "cell_moment_muB": {"r²SCAN+rVV10": 0.0, "HSE06+rVV10": 2.0, "rev-vdW-DF2": 0.0, "RPBE": 0.0}, "highest_filled_and_lowest_empty_level_from_the_upper_vacuum_eV": {"r²SCAN+rVV10": [-5.79, -5.45], "HSE06+rVV10": [-6.1, -5.52]}, "energy_of_bending_the_sheet_alone_eV": 1.35}, "path": {"about": "From above to below, in r²SCAN+rVV10, without the finer mesh. Energies count from the landing from above, and the images' include the smearing's entropy.", "steps": [{"minimum_eV": 0.0, "height_A": 2.02, "nearest_neighbours_A": {"Mo": [2.56, 2.67, 2.67]}}, {"hop": "climbed", "top_eV": 1.64, "images_height_A": [2.02, 2.01, 1.82, 1.15, 0.0, -1.26, -1.81, -2.01, -2.02], "images_eV": [0.0, 0.03, 0.25, 0.63, 1.69, 0.52, 0.25, 0.03, 0.0], "images_cell_moment_muB": [0, 0, 0, 0, 0, 0, 0, 0, 0]}, {"minimum_eV": 0.0, "height_A": -2.02, "nearest_neighbours_A": {"Mo": [2.56, 2.67, 2.67]}}], "crosses_this_far_from_the_axis_A": 1.7}, "structures": {"about": "Cartesian positions in Å, from r²SCAN+rVV10, of the guest and of 24 of the sheet's atoms about its way.", "cell": [[14.276, 8.242, 0.0], [-14.276, 8.242, 0.0], [0.0, 0.0, 17.0]], "empty": ["Mo 3.05 1.74 0.00", "S -3.13 3.54 1.55", "S -3.13 3.54 -1.55", "Mo 0.00 1.65 0.00", "Mo -1.56 4.42 0.00", "S 0.00 3.32 1.59", "S 0.00 3.32 -1.59", "Mo 1.56 4.42 0.00", "S 3.13 3.54 1.55", "S 3.13 3.54 -1.55", "Mo -3.07 -3.56 0.00", "S -1.51 -4.49 1.54", "S -1.51 -4.49 -1.54", "Mo 0.00 -3.51 0.00", "Mo -1.57 -0.68 0.00", "Mo 1.57 -0.68 0.00", "S 2.95 -1.66 1.58", "S 2.95 -1.66 -1.58", "Mo -4.66 -0.88 0.00", "S -2.95 -1.66 1.58", "S -2.95 -1.66 -1.58", "S -4.67 0.93 1.55", "S -4.67 0.93 -1.55", "Mo -3.05 1.74 0.00"], "landing_from_above": ["Zn -0.19 -0.11 2.03", "Mo 3.09 1.78 0.02", "S -3.12 3.51 1.53", "S -3.12 3.51 -1.53", "Mo 0.23 1.60 0.03", "Mo -1.54 4.41 0.00", "S 0.05 3.35 1.58", "S 0.04 3.33 -1.56", "Mo 1.58 4.45 0.01", "S 3.16 3.58 1.56", "S 3.15 3.57 -1.55", "Mo -3.11 -3.59 -0.01", "S -1.54 -4.49 1.54", "S -1.53 -4.49 -1.55", "Mo -0.07 -3.48 0.00", "Mo -1.52 -0.88 -0.02", "Mo 1.51 -0.60 0.03", "S 2.93 -1.63 1.58", "S 2.90 -1.63 -1.56", "Mo -4.67 -0.90 -0.01", "S -2.99 -1.73 1.57", "S -2.98 -1.72 -1.60", "S -4.66 0.91 1.54", "S -4.65 0.92 -1.55", "Mo -3.05 1.68 0.00"], "top_of_the_path": ["Zn -1.54 0.61 0.00", "Mo 3.17 1.84 0.00", "S -3.22 3.73 1.60", "S -3.22 3.73 -1.60", "Mo 0.52 1.81 0.00", "Mo -1.58 4.45 0.00", "S 0.08 3.43 1.59", "S 0.08 3.43 -1.59", "Mo 1.64 4.52 0.00", "S 3.22 3.64 1.56", "S 3.22 3.64 -1.56", "Mo -3.14 -3.77 0.00", "S -1.63 -4.71 1.61", "S -1.63 -4.71 -1.61", "Mo -0.16 -3.80 0.00", "Mo -1.08 -1.67 0.00", "Mo 1.59 -0.49 0.00", "S 2.88 -1.59 1.58", "S 2.88 -1.59 -1.58", "Mo -4.55 -0.84 0.00", "S -2.83 -1.88 1.56", "S -2.83 -1.88 -1.56", "S -4.76 0.94 1.58", "S -4.77 0.95 -1.58", "Mo -3.41 2.04 0.00"]}, "run_times": ["relaxation with r²SCAN+rVV10 in our DFT code (3 atoms): 6 s on 8 vCPUs (AMD EPYC).", "starting structures, relaxed by the learned potential PET-MAD-S 1.6 (75 atoms): 55 s on 4 vCPUs (AMD EPYC).", "r²SCAN+rVV10 relaxations in our DFT code, with searches for lower electronic states, 22 runs (75 to 76 atoms): 356 to 1,628 s each on 16 vCPUs (AMD EPYC, Intel Xeon).", "a search for resting places and paths, by the learned potential PET-MAD-S 1.6 (76 atoms): 622 s on 8 vCPUs (AMD EPYC).", "r²SCAN+rVV10 climbing elastic band in our DFT code, with a search for lower electronic states at its top (76 atoms): 2,310 s on 16 vCPUs (Intel Xeon).", "single points in our DFT code, with searches for lower electronic states, by r²SCAN+rVV10, rev-vdW-DF2, RPBE, 4 runs (1 to 76 atoms): 27 to 1,527 s each on 16 vCPUs (AMD EPYC, Intel Xeon).", "HSE06+rVV10 single point in our DFT code, started from r²SCAN+rVV10's, with searches for lower electronic states, 2 runs (76 atoms): 86 to 91 s each on one H100.", "single points in our DFT code, with searches for lower electronic states, by r²SCAN+rVV10 (75 atoms): 574 s on 16 vCPUs (Intel Xeon).", "HSE06+rVV10 single point in our DFT code, started from r²SCAN+rVV10's, with searches for lower electronic states, 2 runs (1 to 75 atoms): 12 to 61 s each on one H200.", "r²SCAN+rVV10 relaxation of the solid metal in our DFT code (2 atoms): 20 s on 8 vCPUs (AMD EPYC)."]}